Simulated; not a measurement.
{"formula": "Sr2PtTiO6", "space_group": "I4/m", "property": "large polarons", "method": {"name": "r²SCAN, by Fröhlich's model and Feynman's solution of it, from the band masses, the Born charges and the vibrations at Γ", "program": "dft", "known_error": "In our tests on six simple semiconductors and halides, the electrons' coupling lay within 20% of the value that follows from measurements in five (listed by Devreese, arXiv:cond-mat/0004497) and was half of it in CuCl (whose measured phonon we took from memory), and holes, edges of d or f bands and compounds of Pb, Bi or Po weren't tested."}, "notes": ["Spin–orbit coupling is left out. Where an edge is made of the levels of Pt, other than s levels, it can change that carrier's mass severalfold, and the other values change with the mass.", "Masses are in electron masses, at the polar phonons' energy from each band edge, and α is the Fröhlich coupling. The model leaves out short-range forces, which can trap a carrier whatever its α.", "Here k is in the reciprocal vectors of the cell that is given.", "The remaining notes are on the crystal's structure and ground state.", "In our tests on compounds of Rh, Ir, Pd, Pt or Au with oxygen or a halogen, the gap in r²SCAN was typically 30 to 50% narrower than HSE06's, which may itself be too wide.", "With spin–orbit coupling a gap in r²SCAN is usually too narrow, so it needn't be nearer the real one than the gap without."], "caution": "Some of these results are doubtful; see the notes after them.", "values": {"electron_frohlich_coupling": null, "electron_polaron_binding_meV": null, "electron_polaron_mass_m_e": null, "hole_frohlich_coupling": null, "hole_polaron_binding_meV": null, "hole_polaron_mass_m_e": null, "mean_longitudinal_polar_phonon_meV": null}, "structure": {"cell": {"a": 5.528, "c": 7.913}, "sites": [["Sr", "4d", 0, 0.5, 0.25], ["Pt", "2a", 0, 0, 0], ["Ti", "2b", 0, 0, 0.5], ["O", "4e", 0, 0, 0.2531], ["O", "8h", 0.2193, 0.2879, 0]], "relaxed_in": "r²SCAN", "starting_structure": "a calculated one, made by putting other elements into a structure from the Materials Project or the Crystallography Open Database and relaxing it with the learned potential PET-OMat"}, "ground_state": {"method": "r²SCAN", "program": "dft", "energy_above_hull_meV_per_atom": 0, "magnetic_order": "none"}, "notes_on_the_results": {"notes": ["A vibration at Γ is too near zero to tell whether the crystal would distort. It lies at 28i cm⁻¹, and its kinetic energy is 96% O.", "ε∞ is 6.45. What follows is for the undistorted crystal, and leaves out any vibration that stays imaginary with the long wave's own field. By the others, 1/ε∞ − 1/ε₀, as a mean over directions, is 0.123. The longitudinal polar modes that screen most lie between 53 and 95 meV. Of all this, only ε∞ counts as a value.", "Electrons, at Γ: the conductivity mass is 0.43, and α uses ⟨√m⟩² = 0.53. Summed over the polar modes, α is 1.22, and with a mean phonon of 76 meV the length √(ħ/2mω) is 9.7 Å. The polaron is bound by 94.0 meV, and its mass is 0.58. With the band's anisotropy, the coupling is taken to add to the polaron's mass as α = 1.57 would in a round band. By direction and band, the masses run from about 0.27 to 2.0 or more, so one mass stands for them only roughly. At 0.79 Å⁻¹ from this edge the band is still within 0.01 eV of it, where even the heaviest fitted mass would put it 1.19 eV away. So the band is flatter along that way than the model takes it to be, or has another valley there, and these carriers' values are rough. Another valley at a point near k = (0.26, 0.27, 0), 0.12 eV further from the gap, is left out. None of these numbers for the electrons counts as a value, since the crystal may distort.", "Holes, at the zone-boundary point k = (0, 0, 1): the conductivity mass is 1.9, and α uses ⟨√m⟩² = 2.3, over 2 bands. Summed over the polar modes, α is 2.54, and with a mean phonon of 75 meV the length √(ħ/2mω) is 4.7 Å. The polaron is bound by 198 meV, and its mass is 3.4. With the band's anisotropy, the coupling is taken to add to the polaron's mass as α = 2.84 would in a round band. The bands' mixing, which is left out, would make the polaron heavier. By direction and band, the masses run from about 1.0 to 21 or more, so one mass stands for them only roughly. So heavy a carrier, with so short a length, may really be a small polaron, which this model doesn't describe. None of these numbers for the holes counts as a value, since the crystal may distort, and since in r²SCAN another valley at a point near k = (0.5, 0.5, 0), or a flat stretch of the band, lies within 0.05 eV of their edge, and the model leaves that out.", "With so narrow a calculated gap, ε∞ and a light band's mass can be far off, and the polarons' values with them."]}, "run_times": {"this_property": ["r²SCAN DFPT Γ-point phonons, permittivity and Born charges with their ground state (10 atoms, 6×6×6 k-mesh, further k-points of its own for the field's response): 21 s on 16 vCPUs (AMD EPYC).", "r²SCAN single point with band energies, 7 runs (10 atoms, 4×4×4 k-mesh): from 7 s (bands at 15 k-points) to 15 s (bands at 49 k-points) on 4 vCPUs (Intel Xeon), summing to 78 s.", "Together these used 11 vCPU-minutes."]}}